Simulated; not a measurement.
{"film": "amorphous InGaZnO₄", "defect": "one H in an oxygen vacancy", "method": "Plane-wave PAW DFT in VASP 6.6.1, with the potentials In_d, Ga_d_GW, Zn, O and H, at 450 eV, in a periodic amorphous cell of about 72 metal atoms, made self-consistent at the one k-point (¼, ¼, ¼). Each run begins with a rough one in PBEsol, which in a charged cell gives a BRMIX warning, as it starts from neutral atoms. Every run is a single point at a structure that r²SCAN relaxed in our DFT code, in a cell that a learned potential had quenched. A defect's structure is a minimum from a search about one site. It needn't be the lowest there, nor its charge the stable one. The cell has one defect for about 100 O, and a uniform background cancels any charge. Its O are matched to the perfect film's by the least movement, which also names any vacant site, and a distance from the defect is from the nearest of that site and its H. r²SCAN and LAK are meta-GGAs, and HSE06 is a screened hybrid. A hyperfine coupling, as ESR or ENDOR sees it, is between the cell's one unpaired electron and a nucleus, with the atoms at rest, scalar relativity and no spin–orbit coupling. It has an isotropic (Fermi contact) part and a dipolar one, and its principal values include both. The core's polarisation is included for O, and left out for the metals. The nuclear g-factors are 5.586 for ¹H, −0.758 for ¹⁷O, 1.231 for ¹¹⁵In, 1.344 for ⁶⁹Ga and 0.350 for ⁶⁷Zn, from PySCF's table. An atom's spin is that within its own sphere, so the atoms' spins add up to less than one, and H's small sphere holds only about 37% of a neutral H atom's. The spread is the share of the atoms over which the spin lies, by the participation ratio of their spins' sizes. The pattern's standard deviation is that in field of all the ESR lines together, resolved splittings included, from the couplings of all the cell's In, Ga and H, taken as those isotopes, over all directions, at a g of 2 and in a much greater field. It isn't one line's width, and where one nucleus gives most of it, ESR may see separate lines. In, Ga and Zn count as bonded to O within 2.65, 2.35 and 2.5 Å, and to H within 2.45, 2.2 and 2.25, and H to O within 1.3.", "film's_making": "The film is modelled by 8 cubic, periodic and stoichiometric cells of 168 atoms, with no surface and no hydrogen of their own. A learned potential cooled each from a melt, at 10 K/ps from 1,900 to 700 K, at no pressure. r²SCAN relaxed the cells to zero pressure, though a cube keeps a shear stress of about 1 GPa, and aged them: it put a vacancy (neutral, and +2) or a proton at each O, or a hydride beside each metal atom, relaxed, undid that and relaxed again, and kept any form that was over 0.04 eV lower with no O–O or metal–metal bond. A wider search can still find lower ones. A sputtered or ALD film isn't made so, and its structure may differ.", "known_errors": "Such a form is almost never the stable one, and many sites have none. Of about 2,100, 99% lay over the mean of the two neighbouring charges in HSE06, and a neutral H atom by 1.7 to 3.2 eV. In eight small radicals in r²SCAN, each element's largest principal values were on average within 3% of those of PySCF with all electrons. In another, whose spin lies in a p orbital of O, r²SCAN's isotropic part there was 50% too large, and HSE06's 4%. At a Zn with spin in its d shell, the core's term that is left out can exceed the isotropic coupling. In six defects' cells in r²SCAN, four k-points moved the largest isotropic coupling by at most 3%, though in three the gap closed, so a larger cell, which wasn't tried, might not hold the electron so. LAK's and HSE06's values are at r²SCAN's structure, and would differ at their own. No second code has repeated a film.", "lab_check": "Against the largest principal values at ten nuclei, of interstitial Zn in ZnSe, H in CaF₂, muonium in MgO and the radicals ZnH, GaO and InO, HSE06's median miss was 5%, with eight within 30%, which passes our bars of 15% and three quarters. r²SCAN's was 5%, and LAK's 6%. But the only Ga and In among them, in GaO and InO, were 46 and 68% too small in HSE06, 30 and 44% in r²SCAN, and 10 and 12% in LAK. We found no measured coupling of a vacancy, or in a film.", "series": "Hyperfine couplings: single H atoms in oxygen vacancies in amorphous InGaZnO₄", "cell": {"name": "cell 2, site 100", "atoms_with_no_defect": "In24 Ga24 Zn24 O96", "side_Å": 12.93, "film's_density_g/cm³": 5.84}, "charge": "0", "hydrogen_is": "H on metal", "metals_about_the_vacant_site_in_the_perfect_film": "InGaZn", "atoms_within_4_Å_of_the_defect_or_described_below,_by_their_numbers_in_this_cell,_xyz_in_Å": "the vacant site: 0.72 -0.29 0.54; H 167: 0.00 0.00 0.00; In 7: -0.17 0.27 2.07; In 1: -1.66 0.37 -0.77; Zn 69: 1.85 -1.79 1.36; Ga 36: 2.38 1.22 0.06; O 91: 1.28 1.85 1.40; O 143: 2.77 -0.17 -1.15; O 136: -2.14 0.86 1.45; O 139: 0.24 -2.89 1.54; O 116: -2.42 -1.52 -0.03; O 164: -1.13 2.66 -0.60; O 166: 0.17 -2.63 -1.60; O 155: -1.38 -0.10 -2.81; O 123: 1.83 2.33 -1.34; O 118: 3.20 -1.38 2.61; In 3: -1.14 -3.24 -0.07; O 120: -0.64 -1.02 3.80; O 153: 2.73 -3.30 0.41; O 81: 4.13 1.13 0.80; Zn 60: -3.32 -0.75 1.52; Zn 59: -0.77 -1.98 -3.11; O 159: 0.11 1.69 3.75; In 23: -0.04 3.08 -2.35; In 2: -0.12 3.77 0.96; In 18: 2.47 0.89 -2.98; In 8: 3.27 -2.46 4.45", "about_this_form": ["In r²SCAN this form's highest filled level lies over the conduction edge or within 0.3 eV of it, so in a larger cell the band may take its electrons."], "electrons": "one more than O²⁻, OH⁻, H⁻ and H₂ need", "spin's_spread": {"r²SCAN": 0.064, "LAK": 0.057, "HSE06": 0.05}, "atom_with_the_most_spin_in_its_sphere": {"r²SCAN": "In 7", "LAK": "In 7", "HSE06": "In 7"}, "nuclei,_which_are_any_H_and_the_atoms_with_the_most_spin_or_contact_density": [{"nucleus": "¹H of atom 167", "neighbours_(and_how_many_O_each_metal_has)": "In at 1.87 Å (5 O), In at 2.09 Å (4 O); nearest O at 2.65 and 2.73 Å", "spin_in_s,_p_and_d": {"r²SCAN": "0.031 0.002 0.000", "LAK": "0.028 0.002 0.000", "HSE06": "0.028 0.002 0.000"}, "isotropic_coupling_MHz": {"r²SCAN": 124, "LAK": 109, "HSE06": 110}, "principal_values_MHz": {"r²SCAN": [118, 119, 134], "LAK": [103, 104, 121], "HSE06": [104, 104, 122]}}, {"nucleus": "¹¹⁵In of atom 7", "neighbours": "O at 2.15, 2.21, 2.22 and 2.25 Å; H at 2.09 Å; nearest metal Zn at 2.97 Å", "from_the_defect_Å": 1.85, "in_the_perfect_film": "O at 2.09, 2.10, 2.10, 2.15 and 2.24 Å; nearest metal Zn at 2.92 Å", "moved_from_there_Å": 0.32, "spin_in_s,_p_and_d": {"r²SCAN": "0.101 0.045 0.006", "LAK": "0.109 0.055 0.004", "HSE06": "0.128 0.051 0.007"}, "isotropic_coupling_MHz": {"r²SCAN": 3255, "LAK": 3257, "HSE06": 3700}, "principal_values_MHz": {"r²SCAN": [3201, 3205, 3357], "LAK": [3195, 3198, 3379], "HSE06": [3638, 3642, 3820]}}, {"nucleus": "⁶⁷Zn of atom 69", "neighbours": "O at 1.89, 1.95 and 1.99 Å; nearest metal Zn at 2.89 Å", "from_the_defect_Å": 2.05, "in_the_perfect_film": "O at 1.93, 1.97, 1.98 and 2.01 Å; nearest metal Ga at 3.05 Å", "moved_from_there_Å": 0.14, "spin_in_s,_p_and_d": {"r²SCAN": "0.031 0.028 0.013", "LAK": "0.033 0.031 0.013", "HSE06": "0.032 0.029 0.013"}, "isotropic_coupling_MHz": {"r²SCAN": 143, "LAK": 146, "HSE06": 140}, "principal_values_MHz": {"r²SCAN": [135, 140, 153], "LAK": [137, 142, 158], "HSE06": [133, 137, 152]}}, {"nucleus": "¹⁷O of atom 139", "neighbours_(and_how_many_O_each_metal_has)": "Zn at 1.95 Å (3 O), Zn at 1.98 Å (4 O), In at 2.15 Å (6 O), In at 2.34 Å (6 O)", "from_the_defect_Å": 2.83, "in_the_perfect_film": "Zn at 1.95 Å (4 O), Zn at 1.97 Å (4 O), In at 2.14 Å (6 O), In at 2.28 Å (6 O)", "moved_from_there_Å": 0.22, "spin_in_s,_p_and_d": {"r²SCAN": "0.006 0.045 0.000", "LAK": "0.006 0.050 0.000", "HSE06": "0.006 0.046 0.000"}, "isotropic_coupling_MHz": {"r²SCAN": -51.1, "LAK": -55.9, "HSE06": -52.3}, "principal_values_MHz": {"r²SCAN": [-41.9, -42.1, -69.2], "LAK": [-46.6, -46.8, -74.3], "HSE06": [-42.9, -43.0, -71.1]}}, {"nucleus": "¹¹⁵In of atom 1", "neighbours": "O at 2.12, 2.17, 2.21, 2.32 and 2.35 Å; H at 1.87 Å; nearest metal Zn at 3.04 Å", "from_the_defect_Å": 1.87, "in_the_perfect_film": "O at 2.09, 2.10, 2.23, 2.24 and 2.25 Å; nearest metal Zn at 3.02 Å", "moved_from_there_Å": 0.07, "spin_in_s,_p_and_d": {"r²SCAN": "0.021 0.020 0.006", "LAK": "0.022 0.022 0.005", "HSE06": "0.026 0.022 0.006"}, "isotropic_coupling_MHz": {"r²SCAN": 641, "LAK": 623, "HSE06": 729}, "principal_values_MHz": {"r²SCAN": [616, 617, 690], "LAK": [597, 598, 673], "HSE06": [702, 703, 783]}}, {"nucleus": "¹⁷O of atom 118", "neighbours_(and_how_many_O_each_metal_has)": "Zn at 1.89 Å (3 O), In at 2.04 Å (6 O), In at 2.13 Å (5 O)", "from_the_defect_Å": 3.41, "in_the_perfect_film": "Zn at 1.93 Å (4 O), In at 2.06 Å (6 O), In at 2.12 Å (5 O)", "moved_from_there_Å": 0.15, "spin_in_s,_p_and_d": {"r²SCAN": "0.007 0.038 0.000", "LAK": "0.007 0.044 0.000", "HSE06": "0.007 0.036 0.000"}, "isotropic_coupling_MHz": {"r²SCAN": -60.5, "LAK": -62.2, "HSE06": -58.5}, "principal_values_MHz": {"r²SCAN": [-52.7, -53.2, -75.6], "LAK": [-54.2, -54.5, -78.0], "HSE06": [-50.6, -51.3, -73.7]}}, {"nucleus": "¹¹⁵In of atom 8", "neighbours": "O at 2.10, 2.11, 2.13, 2.17 and 2.21 Å; nearest metal Zn at 3.16 Å", "from_the_defect_Å": 5.15, "in_the_perfect_film": "O at 2.11, 2.12, 2.12, 2.17 and 2.21 Å; nearest metal Zn at 3.21 Å", "moved_from_there_Å": 0.03, "spin_in_s,_p_and_d": {"r²SCAN": "0.007 0.001 0.001", "LAK": "0.006 0.001 0.001", "HSE06": "0.006 0.001 0.001"}, "isotropic_coupling_MHz": {"r²SCAN": 213, "LAK": 168, "HSE06": 157}, "principal_values_MHz": {"r²SCAN": [211, 211, 216], "LAK": [166, 166, 172], "HSE06": [155, 155, 161]}}], "ESR_pattern's_standard_deviation_mT": {"whole": {"r²SCAN": 341.7, "LAK": 341.1, "HSE06": 387.6}, "without_the_nucleus_that_adds_most": {"r²SCAN": 71.8, "LAK": 67.5, "HSE06": 77.5}}, "run_times": ["r²SCAN single point with spin, and hyperfine couplings, in VASP (168 atoms): 2,512 s on 16 vCPUs (AMD EPYC).", "LAK single point with spin, and hyperfine couplings, in VASP (168 atoms): 2,419 s on 16 vCPUs (AMD EPYC).", "HSE06 single point with spin, and hyperfine couplings, in VASP (168 atoms): 3,925 s on 32 vCPUs (AMD EPYC)."]}